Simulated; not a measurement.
{"formula": "AgPd(SO4)2", "space_group": "C2/m", "property": "lattice thermal conductivity", "of": {"temperature_K": 300}, "method": {"name": "the phonons' Boltzmann equation with three-phonon, four-phonon and isotope scattering but none by spins, and wave-like tunnelling between branches, on forces from r²SCAN", "program": "The DFT code, and phono3py 4.13, with our own scripts for the force constants, the four-phonon rates and the isotopes' scattering", "known_error": "In our test of r²SCAN near 300 K on 44 crystals that are bonded in three dimensions, it lay typically 13% above single crystals' measured values and 50% above polycrystals', and one in ten was off by a factor of 2. None of those was a metal or a magnet, or held hydrogen. Our first tests had four-phonon rates from the quartic constants alone. With this record's method, on r²SCAN's or r²SCAN+rVV10's forces from the DFT code, 68 crystals' conductivities near 300 K lay a median of 12% above their measured values, and missed them by a factor of 1.3 on average. Most of those have no molecular ion."}, "notes": ["The crystal is taken as perfectly ordered, and any mixing of its elements on one kind of site, as in a solid solution, would usually lower the conductivity, and greatly if their masses differ widely.", "The conductivity is a mean over directions, for the perfect lattice as it is at 0 K, whether or not that survives to this temperature.", "The forces are those of the antiferromagnetic state that was calculated, at 0 K. Heat that the spins carry is left out, and so is their scattering of phonons. That scattering would lower the lattice's part, above all where the spins are disordered. In our test at 300 K, MnF₂, MnO and MnTe, and NiO and Fe₂O₃ with a U, came out at 0.7 to 1.4 times their measured conductivities, but Cr₂O₃ at 3.4 times.", "The strongest bonds set the cubic forces' share, which says little of a loosely held atom.", "The carriers' medians are weighted by the heat that each mode carries, and that of the free path needn't be the product of the other two. These medians follow whichever modes still carry the heat, so more scattering can raise them.", "The carriers' speed along a direction is only its part that way, and the figures that name no direction are of the mean.", "Branches are counted from the lowest at each wavevector.", "The phonons' mesh has 630 wavevectors, and a listed mode's share of the heat is that of all its equivalent wavevectors together. The modes nearest Γ also stand for the longer waves that the mesh misses, so their shares, and those of the lowest frequencies, depend on the mesh.", "Tunnelling between branches is in the conductivity, and is left out of the shares of the heat and of the medians.", "An element's sites are numbered in the order in which the structure lists them.", "The heat capacity and the diffusivity too are the vibrations' alone.", "Wavevectors q are in the reciprocal axes of the conventional cell.", "The remaining notes are on the crystal's structure and ground state.", "r²SCAN can choose the wrong magnetic order, or give one to a crystal that really has none."], "caution": "Some of these results are doubtful; see the notes after them.", "structure": {"cell": {"a": 8.281, "b": 5.158, "c": 7.241, "beta": 88.09}, "sites": [["Ag", "2a", 0, 0, 0], ["Pd", "2c", 0, 0, 0.5], ["S", "4i", 0.3614, 0, 0.7185], ["O", "4i", 0.2643, 0, 0.5548], ["O", "4i", 0.2767, 0, 0.8966], ["O", "8j", 0.0286, 0.2629, 0.2872]], "relaxed_in": "r²SCAN", "starting_structure": "a calculated one, made by putting other elements into a structure from the Materials Project or the Crystallography Open Database and relaxing it with the learned potential PET-OMat"}, "values": {"conductivity_W_per_m_K": 1.8, "conductivity_by_axis_W_per_m_K": {"a": 1.3, "b": 3.0, "c": 1.1}, "principal_conductivities_W_per_m_K": [0.91, 1.5, 3.0], "isotopically_pure_conductivity_W_per_m_K": 1.8, "conductivity_in_100_nm_grains_W_per_m_K": 1.6, "conductivity_by_axis_within_one_100_nm_grain_W_per_m_K": {"a": 1.1, "b": 2.7, "c": 0.93}, "frequency_below_which_heat_is_carried_in_100_nm_grains_cm-1": {"50%": 75, "90%": 217}, "percent_of_heat_by_the_lowest_three_branches_in_100_nm_grains": 46, "lattice_thermal_diffusivity_mm2_per_s": 0.83, "isochoric_heat_capacity_MJ_per_m3_K": 2.18, "heat_carriers": {"median_free_path_nm": 4.1, "median_speed_km_per_s": 2.0, "median_lifetime_ps": 2.0, "percent_of_heat_capacity_that_carries_half_the_heat": 3.3}, "heat_carriers_along_the_best_direction": {"median_speed_km_per_s": 1.9, "median_lifetime_ps": 1.5, "percent_of_heat_capacity_that_carries_half_the_heat": 3.6}, "heat_carriers_along_the_worst_direction": {"median_speed_km_per_s": 1.2, "median_lifetime_ps": 4.6, "percent_of_heat_capacity_that_carries_half_the_heat": 0.53}, "frequency_below_which_heat_is_carried_cm-1": {"50%": 62, "90%": 207}, "percent_of_heat_by_frequency_cm-1": {"0 to 50": 44, "50 to 100": 24, "100 to 150": 12, "150 to 200": 9, "200 to 250": 5, "250 to 300": 2, "over 300": 5}, "percent_of_heat_by_branch": {"1": 19, "2": 20, "3": 14, "4": 9, "5": 6, "6": 4, "7 to 36": 28}, "modes_that_carry_the_most_heat": [{"branch": 1, "at": "q = (0, 1/9, 0)", "equivalent_wavevectors": 2, "frequency_cm-1": 14, "speed_km_per_s": 2.0, "lifetime_ps": 72, "percent_of_heat": 3.1}, {"branch": 3, "at": "q = (1/5, 0, 0)", "equivalent_wavevectors": 2, "frequency_cm-1": 35, "speed_km_per_s": 4.2, "lifetime_ps": 13, "percent_of_heat": 3.0}, {"branch": 3, "at": "q = (0, 0, 1/7)", "equivalent_wavevectors": 2, "frequency_cm-1": 28, "speed_km_per_s": 4.2, "lifetime_ps": 15, "percent_of_heat": 2.5}, {"branch": 2, "at": "q = (1/5, 0, 0)", "equivalent_wavevectors": 2, "frequency_cm-1": 15, "speed_km_per_s": 1.9, "lifetime_ps": 56, "percent_of_heat": 2.4}, {"branch": 2, "at": "q = (0, 1/9, 1/7)", "equivalent_wavevectors": 4, "frequency_cm-1": 25, "speed_km_per_s": 2.4, "lifetime_ps": 18, "percent_of_heat": 1.9}, {"branch": 2, "at": "q = (1/5, 1/9, 0)", "equivalent_wavevectors": 4, "frequency_cm-1": 32, "speed_km_per_s": 2.7, "lifetime_ps": 10, "percent_of_heat": 1.4}, {"branch": 2, "at": "q = (0, 1/9, 0)", "equivalent_wavevectors": 2, "frequency_cm-1": 19, "speed_km_per_s": 2.9, "lifetime_ps": 15, "percent_of_heat": 1.4}, {"branch": 2, "at": "q = (1/5, 1/9, 1/7)", "equivalent_wavevectors": 4, "frequency_cm-1": 31, "speed_km_per_s": 2.7, "lifetime_ps": 11, "percent_of_heat": 1.4}], "heat_capacity_weighted_anharmonic_linewidth_percent_of_frequency": 4.0, "cubic_forces_at_classical_thermal_displacements_percent_of_harmonic": 14, "four_phonon_percent_of_heat_carrying_phonons_scattering": 10, "tunnelling_percent_of_conductivity": 16}, "ground_state": {"method": "r²SCAN", "program": "dft", "energy_above_hull_meV_per_atom": 0, "magnetic_order": "antiferromagnetic"}, "notes_on_the_results": {"notes": ["The force constants were fitted to the forces in 58 randomly displaced supercells, without the long-range forces of Born charges, which couldn't be calculated.", "The isotopes' scattering is by Tamura's formula, with each atom's density of modes from our own sum over 27,777 wavevectors, in place of phono3py's widths.", "The four-phonon rates are our own sum of the golden rule. Beside the quartic constants, their amplitude has the cubic ones in second order, which cancel much of the quartic term where stiff bonds swing.", "Resonances, which the three-phonon rates already count, are subtracted from the four-phonon ones, and a rate that then falls below zero is set to zero.", "The direction of the lowest principal value lies 31° from c.", "The conductivity would be 10% higher without four-phonon scattering, and 4% lower in the relaxation-time approximation.", "Our own correction for the longest sound waves, which phono3py's mesh samples poorly, gives 10% of the conductivity.", "The grains' walls are taken to scatter every phonon. The conductivity in grains includes 0.29 W/(m K) of tunnelling, which was calculated again with the walls' scattering added to the modes' widths. The values by axis within one grain include tunnelling.", "Tunnelling isn't calculated again for the mean values without four-phonon scattering and with one isotope of each element, but is held at 0.29 W/(m K).", "By the fitted force constants, the lowest optical mode at Γ is 54 cm⁻¹, moving the atoms mostly along b, with 71% of its kinetic energy on Ag and 14% on O; and the lowest mode of the waves that double the cell, at q = (1, 0, 1/2), is 33 cm⁻¹, moving the atoms mostly along b, with 83% of its kinetic energy on Ag and 16% on O (15% on O3). Under 40 cm⁻¹ the fit can be off by tens of cm⁻¹, and can hide a weak instability. A mode can be low because its atoms are heavy, so these shares needn't show which atom is held most loosely.", "A separate calculation of its harmonic spectrum, by frozen waves, found no imaginary mode at its own wavevectors.", "The remaining notes are on the crystal's structure and ground state.", "Without a U, the gap in r²SCAN of a compound with moments on an open d shell can be several times too narrow."]}, "run_times": {"this_property": ["Drawing of randomly displaced supercells: 3 s on 4 vCPUs (AMD EPYC).", "r²SCAN single point, 62 runs (spin-polarised): from 43 s (72 atoms, 18 k-points) to 5.0 min (120 atoms, 40 k-points) on 16 vCPUs (AMD EPYC), summing to 1.8 h.", "PBEsol+U single point, 4 runs (24 atoms, spin-polarised): from 12 s (24 k-points, light settings) to 22 s (36 k-points) on 4 vCPUs (AMD EPYC), summing to 68 s.", "PBEsol+U single point, 2 runs (24 atoms, spin-polarised): 19 s (135 k-points) and 29 s (192 k-points) on 16 vCPUs (AMD EPYC).", "PBEsol+U search for the lowest filling of the orbitals, 2 runs (24 atoms, 9 k-points, spin-polarised, light settings): 7 s each on 4 vCPUs (AMD EPYC).", "PBEsol+U relaxation (24 atoms, 60 k-points, spin-polarised, 9 steps): 32 s on 16 vCPUs (AMD EPYC).", "PBEsol+U single point with band energies, 3 runs (24 atoms, 135 k-points, spin-polarised): from 18 s (bands at 15 k-points) to 43 s (bands at 114 k-points) on 16 vCPUs (AMD EPYC), summing to 80 s.", "phono3py and our own script, phonon Boltzmann transport with three-phonon scattering and randomly sampled four-phonon processes, after a fit of force constants to given forces (12 atoms, 630 three-phonon q-points): 12 min on 16 vCPUs (AMD EPYC).", "Together these used 33 vCPU-hours."]}}